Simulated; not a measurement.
{"formula": "LiGdO2", "space_group": "Pnma", "property": "orbital make-up of the electronic states", "method": {"name": "r²SCAN, with Löwdin's projections of the states", "program": "our DFT code", "known_error": "In our tests on 61 crystals, our DFT code and VASP agreed within 0.05 eV on a centre and 1 point on a share nine times in ten, but another choice of orbitals often changes a share by 10 to 60% of itself, and typically moves a centre by 0.1 eV, or by 0.3 for an early metal's d and 0.7 for a metal's p."}, "notes": ["Our DFT code projects the states on free atoms' orbitals, made orthogonal by Löwdin's method, and our own script averages over energy, so counts and shares are approximate.", "A shell's centre is the mean energy of the middle 80% of its filled states, over all its element's atoms, and its marks are the means around their 10% and 90% points. Its count includes its share of the bonds, so a formally empty shell has one too.", "What a shell has below the lowest energy that is counted, as in the 2s bands of N, O and F, is left out, so its count can be short.", "r²SCAN puts Gd's filled 4f states about 3 eV too high, and its empty ones too low.", "Energies are from the valence-band top, and states are counted down to −12 eV. A shell may have gaps between its marks, so its centre is a mean and needn't be a level. Weight in a distant band can pull a mark far out, and the centre too.", "The shares of the highest filled and the lowest empty state are means over any states that are degenerate with them. Those within 0.3 eV can differ, since a flatter band nearby can outweigh that state.", "The rest of the states lies in shells that aren't named, such as most elements' outer s, or in no orbital, as between the atoms. Most metals' empty p shells aren't projected on, so their neighbours' counts and shares take in part of that weight.", "The d shell of Gd is wide enough to take in part of the neighbours' states, so its weight in the filled states can be too high.", "These states are calculated without spin–orbit coupling, which would split Gd 4f.", "The remaining notes are on the crystal's structure and ground state.", "The gap in r²SCAN is typically 20 to 30% too narrow, by our tests.", "r²SCAN can choose the wrong magnetic order, or give one to a crystal that really has none."], "values": {"filled_shells": {"Gd 5d": {"electrons_per_atom": 1.2, "centre_eV": -2.01, "lower_mark_eV": -2.7, "upper_mark_eV": -0.9}, "Gd 4f": {"electrons_per_atom": 7.1, "centre_eV": -1.84, "lower_mark_eV": -2.2, "upper_mark_eV": -1.0}, "O 2p": {"electrons_per_atom": 5.0, "centre_eV": -1.43, "lower_mark_eV": -2.6, "upper_mark_eV": -0.3}}, "shares_within_0.3_eV_of_the_valence_band_top_percent": {"O 2p": 80, "Gd 4f": 15, "Gd 5d": 2, "the rest": 3}, "shares_within_0.3_eV_of_the_conduction_band_bottom_percent": {"Gd 4f": 46, "Gd 5d": 38, "O 2p": 6, "the rest": 10}, "shares_of_the_highest_filled_state_percent": {"O 2p": 80, "Gd 4f": 17, "Gd 5d": 1, "the rest": 3}, "shares_of_the_lowest_empty_state_percent": {"Gd 5d": 42, "Gd 4f": 27, "O 2p": 5, "the rest": 25}}, "structure": {"cell": {"a": 11.358, "b": 3.429, "c": 5.306}, "sites": [["Li", "4c", 0.0646, 0.25, 0.096], ["Gd", "4c", 0.3595, 0.25, 0.045], ["O", "4c", 0.0269, 0.25, 0.7448], ["O", "4c", 0.2019, 0.25, 0.2994]], "relaxed_in": "r²SCAN", "starting_structure": "a calculated one from the Materials Project"}, "ground_state": {"method": "r²SCAN", "program": "our DFT code", "energy_above_hull_meV_per_atom": 0, "magnetic_order": "antiferromagnetic"}, "run_times": {"this_property": ["Our DFT code, r²SCAN single point with density of states (16 atoms, 105 k-points, 880-point k-mesh for the density of states, spin-polarised): 67 s on 16 vCPUs (AMD EPYC)."]}}